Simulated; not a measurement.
{"material": "amorphous SiO₂/largely crystalline HfO₂ with an oxide layer of 75% Pm and 25% W", "family": "dipole layers between amorphous silica and largely crystalline hafnia", "design": {"dopant": "W", "codopant": "Pm", "share": 75}, "added_cations_1e14_per_cm2": {"Pm": 5.44, "W": 1.81}, "method": "Learned potentials made this structure. NEP89 quenched the two films, and PET-MAD relaxed them, and then, with every mass set to 25 u, melted the middle of the stack at 5000 K, held it at 3200 K for 4.5 ps, cooled it to 1400 K in 9 ps and then to 100 K, and relaxed it. r²SCAN in our DFT code at 500 eV (PAW, Γ point, dipole correction) then relaxed it for up to 12 steps, towards 0.12 eV/Å. Atoms tagged 0 stayed where the potentials put them, and those tagged 2 moved as one body. The undoped stacks' and crystalline oxides' values were calculated beforehand in our DFT code, with the same PAW files. A threshold shift is the vacuum step of a blank, which is the same stack with a layer of HfO₂, less this stack's. The learned potential is poor for open 4f shells, so it melted La in place of Pm, and only the DFT relaxation tells the two apart. There Pm is trivalent, with its 4f electrons held in the core, so their levels are left out of the gap.", "check_against_measurements": "This method missed its check: for six elements, differences between mean shifts were 0.32 V off, where 0.25 was allowed and predicting no change gives 0.44. That supports a large change's direction, and not its size. The other quantities are unchecked. No measured shift was compared for Pm. No measured shift was compared for W.", "limits": "There is no silicon channel, gate metal or fixed charge, and the layer was put at the interface by hand. The potentials have no explicit long-range electrostatics. PET-MAD's energies favour large dipoles more than r²SCAN's do, so it probably exaggerates differences between layers. The slab's free faces can set its gap. The melt's height is fixed by an assumed volume for each oxide, which the added thickness mostly repeats.", "note": "This is one small glass. Its step scatters from glass to glass by 0.6 to 1.2 V, depending on the layer, so only the mean of many is a prediction. A state's shares are as our DFT code divides it among the atoms, and another division would give other shares.", "caution": "Some of these results are doubtful; see the notes after them.", "zero_of_the_shifts": "The blank only adds HfO₂ to HfO₂, which should shift nothing, yet its vacuum step lies 0.26 ± 0.05 V from that of the stack with no layer, for an unknown cause. So the zero of these shifts is unsure by about that much, and those from the blank were mostly more negative than the measured ones.", "threshold_shift_of_all_cells_V": {"mean": -0.418, "standard_error": 0.075, "cells": 128, "mean_from_the_stack_with_no_layer": -0.153}, "r2SCAN": {"vacuum_step_hafnia_less_silica_eV": -1.841, "slab_gap_eV": 3.673, "highest_filled_state_shares": {"O": 0.95, "Si": 0.02, "Hf": 0.02, "Pm": 0.01, "W": 0.0}, "lowest_empty_state_shares": {"O": 0.37, "Si": 0.0, "Hf": 0.07, "Pm": 0.02, "W": 0.53}, "threshold_shift_V": 0.418, "largest_force_left_eV_per_angstrom": 0.081, "dopants": {"Pm": {"effective_coordination_number": 5.1, "oxygen_bond_angstrom": 2.352, "share_of_its_oxygens_on_Si": 0.33, "share_of_its_oxygens_on_Hf": 0.6}, "W": {"effective_coordination_number": 4.19, "oxygen_bond_angstrom": 1.807, "share_of_its_oxygens_on_Si": 0.0, "share_of_its_oxygens_on_Hf": 0.56}}, "Si_O_Si_bridges": 44, "oxygens_on_one_Si": 8, "O_O_bonds": 0}, "structure_from_the_learned_potentials": {"cell_angstrom": [10.5, 10.5, 30.0], "elements": "O O Si O O O O O O Si Si O Si Si Si O O O Si O O O Si O O O Si Si O O Si O O O Si O Si O O Si O O O O O Si O Si O Si Si O O Si Si Si O O O O O Si O O O O Si Si O O O O Hf Hf O Hf O O Hf O Hf O O Hf Hf O Hf O Hf O O O O O O Hf O O O O O Hf O Hf O O Hf Hf O O Hf O O O O O O O O O Hf O O O O Hf O O Hf Hf Hf O O Hf O Hf Hf O O O O O Hf O Pm W O Pm Pm W Pm O O O O Pm O O O O O O O O Pm O O", "tags": "10000100011111010100010000011110100100011101110110011100100100010010101011121212111122212122221111112211112121212221212212112212111122222222112211111111111111111111111", "positions_angstrom": [[6.503, 6.596, 11.161], [2.27, 1.735, 8.501], [4.449, 5.534, 6.303], [8.019, 7.15, 5.31], [8.524, 3.012, 6.535], [0.774, 4.338, 10.44], [5.318, 6.712, 5.562], [0.569, 9.319, 8.751], [6.514, 10.289, 7.801], [2.702, 0.714, 9.724], [3.805, 8.625, 13.282], [5.89, 8.762, 9.889], [2.163, 3.113, 13.489], [0.326, 1.203, 11.713], [6.81, 8.898, 8.618], [8.816, 3.504, 13.665], [5.598, 1.404, 5.938], [8.349, 9.028, 9.25], [6.651, 0.181, 6.203], [6.735, 7.722, 7.508], [9.37, 0.597, 7.954], [3.397, 10.203, 13.082], [8.494, 4.187, 7.648], [1.124, 5.967, 8.426], [9.398, 8.479, 7.001], [2.342, 7.92, 7.279], [1.857, 1.486, 6.913], [9.842, 3.629, 10.28], [3.89, 1.092, 10.73], [4.548, 4.73, 15.747], [8.294, 4.704, 12.711], [7.057, 4.287, 8.348], [4.476, 5.651, 12.547], [2.818, 5.676, 6.209], [5.484, 4.293, 8.693], [7.073, 4.319, 15.948], [4.62, 2.615, 6.436], [8.17, 0.663, 5.766], [8.886, 5.684, 7.231], [6.233, 8.213, 11.373], [3.956, 2.823, 17.537], [6.652, 4.409, 12.594], [1.88, 10.378, 6.681], [0.079, 7.808, 17.558], [9.75, 2.114, 10.855], [1.111, 5.897, 10.061], [4.791, 5.529, 7.898], [2.883, 5.988, 12.356], [7.446, 8.883, 12.18], [1.972, 9.331, 7.914], [1.638, 6.504, 6.959], [8.78, 4.496, 11.162], [0.984, 2.266, 12.74], [5.709, 5.247, 11.564], [9.27, 1.555, 6.631], [6.573, 7.714, 5.888], [0.092, 6.924, 10.748], [0.367, 1.914, 6.354], [4.869, 4.063, 5.703], [5.743, 0.946, 12.539], [4.868, 2.918, 8.037], [9.285, 6.987, 6.349], [3.149, 9.836, 8.906], [5.255, 4.393, 10.282], [9.59, 3.572, 8.676], [6.321, 9.27, 5.416], [4.161, 1.024, 12.358], [9.541, 9.507, 8.257], [1.411, 0.546, 10.709], [3.066, 2.214, 6.116], [2.581, 6.108, 10.768], [0.346, 6.641, 5.958], [4.864, 4.342, 20.645], [9.914, 6.798, 19.281], [8.528, 0.644, 19.114], [3.109, 0.671, 23.152], [6.599, 10.387, 20.967], [8.358, 9.763, 22.674], [6.618, 6.675, 18.856], [6.607, 7.358, 24.687], [4.746, 9.73, 20.472], [4.845, 5.45, 18.929], [10.239, 8.708, 14.794], [10.376, 1.717, 18.965], [10.108, 5.918, 23.164], [3.104, 4.544, 24.637], [8.362, 3.254, 24.26], [3.07, 5.669, 21.029], [4.86, 8.506, 24.258], [10.386, 4.868, 16.073], [1.36, 7.035, 22.871], [4.857, 1.789, 22.867], [4.859, 7.037, 22.869], [3.106, 9.795, 24.62], [2.883, 8.485, 20.32], [8.475, 9.722, 20.518], [6.096, 2.91, 20.418], [8.396, 1.597, 15.361], [9.285, 2.699, 17.627], [5.153, 8.079, 19.354], [10.107, 7.357, 24.686], [3.109, 5.918, 23.164], [2.048, 9.592, 16.278], [8.964, 3.615, 15.799], [3.133, 0.494, 21.026], [10.16, 0.437, 21.02], [6.608, 5.921, 23.161], [7.834, 0.877, 17.152], [10.112, 2.104, 24.68], [10.324, 3.002, 20.49], [8.359, 8.508, 24.258], [8.375, 5.587, 18.744], [8.364, 4.513, 22.681], [1.363, 1.788, 22.862], [1.354, 9.76, 22.673], [4.443, 0.24, 18.783], [6.611, 9.8, 24.63], [10.179, 5.668, 20.969], [4.864, 9.761, 22.674], [10.113, 4.547, 24.638], [1.373, 9.744, 20.626], [3.109, 2.101, 24.687], [6.523, 5.675, 20.949], [1.364, 5.819, 19.021], [4.854, 4.511, 22.681], [4.858, 3.254, 24.262], [3.158, 7.131, 17.343], [6.609, 4.547, 24.632], [1.366, 4.355, 20.478], [3.122, 1.768, 19.091], [3.306, 6.83, 19.225], [5.411, 2.035, 15.169], [8.357, 7.037, 22.869], [10.11, 0.669, 23.154], [6.608, 2.107, 24.683], [1.359, 8.504, 24.258], [6.608, 0.672, 23.155], [3.111, 7.355, 24.69], [10.108, 9.798, 24.629], [8.36, 1.788, 22.867], [1.489, 3.039, 18.571], [1.98, 3.089, 15.062], [1.361, 3.253, 24.26], [1.359, 4.509, 22.678], [7.812, 1.169, 13.204], [5.421, 3.206, 16.412], [6.675, 9.961, 16.659], [8.125, 3.828, 20.383], [6.096, 6.261, 14.889], [0.356, 9.156, 16.387], [2.052, 4.688, 16.642], [2.606, 7.46, 13.073], [6.273, 7.098, 16.962], [4.572, 8.253, 14.652], [6.582, 2.406, 17.627], [9.639, 8.101, 12.409], [3.537, 2.403, 12.968], [9.908, 0.083, 12.42], [8.44, 6.161, 13.375], [3.143, 3.165, 20.522], [4.804, 8.328, 12.066], [2.122, 4.738, 13.055], [10.352, 8.47, 20.357], [9.944, 0.067, 17.039], [4.594, 9.074, 16.858], [8.042, 8.044, 19.487], [1.5, 0.452, 18.974]]}, "structure_after_r2SCAN": {"cell_angstrom": [10.5, 10.5, 30.0], "elements": "O O Si O O O O O O Si Si O Si Si Si O O O Si O O O Si O O O Si Si O O Si O O O Si O Si O O Si O O O O O Si O Si O Si Si O O Si Si Si O O O O O Si O O O O Si Si O O O O Hf Hf O Hf O O Hf O Hf O O Hf Hf O Hf O Hf O O O O O O Hf O O O O O Hf O Hf O O Hf Hf O O Hf O O O O O O O O O Hf O O O O Hf O O Hf Hf Hf O O Hf O Hf Hf O O O O O Hf O Pm W O Pm Pm W Pm O O O O Pm O O O O O O O O Pm O O", "tags": "10000100011111010100010000011110100100011101110110011100100100010010101011121212111122212122221111112211112121212221212212112212111122222222112211111111111111111111111", "positions_angstrom": [[6.499, 6.554, 11.094], [2.27, 1.735, 8.501], [4.449, 5.534, 6.303], [8.019, 7.15, 5.31], [8.524, 3.012, 6.535], [0.773, 4.322, 10.444], [5.318, 6.712, 5.562], [0.569, 9.319, 8.751], [6.514, 10.289, 7.801], [2.732, 0.714, 9.71], [3.832, 8.572, 13.222], [5.875, 8.748, 9.867], [2.22, 3.035, 13.445], [0.352, 1.167, 11.687], [6.81, 8.898, 8.618], [8.845, 3.483, 13.526], [5.598, 1.404, 5.938], [8.347, 9.032, 9.246], [6.651, 0.181, 6.203], [6.735, 7.722, 7.508], [9.37, 0.597, 7.954], [3.468, 10.162, 13.04], [8.494, 4.187, 7.648], [1.124, 5.967, 8.426], [9.398, 8.479, 7.001], [2.342, 7.92, 7.279], [1.857, 1.486, 6.913], [9.843, 3.622, 10.271], [3.947, 1.06, 10.686], [4.508, 4.65, 15.592], [8.298, 4.716, 12.635], [7.057, 4.287, 8.348], [4.489, 5.628, 12.546], [2.818, 5.676, 6.209], [5.484, 4.293, 8.693], [7.044, 4.237, 15.757], [4.62, 2.615, 6.436], [8.17, 0.663, 5.766], [8.886, 5.684, 7.231], [6.251, 8.171, 11.328], [3.946, 2.746, 17.403], [6.653, 4.419, 12.584], [1.88, 10.378, 6.681], [0.099, 7.698, 17.351], [9.739, 2.11, 10.885], [1.116, 5.886, 10.065], [4.791, 5.529, 7.898], [2.883, 5.943, 12.344], [7.484, 8.825, 12.105], [1.972, 9.331, 7.914], [1.638, 6.504, 6.959], [8.74, 4.504, 11.079], [1.008, 2.203, 12.73], [5.7, 5.226, 11.536], [9.27, 1.555, 6.631], [6.573, 7.714, 5.888], [0.114, 6.908, 10.776], [0.367, 1.914, 6.354], [4.869, 4.063, 5.703], [5.822, 0.903, 12.468], [4.868, 2.918, 8.037], [9.285, 6.987, 6.349], [3.149, 9.836, 8.906], [5.238, 4.346, 10.28], [9.59, 3.572, 8.676], [6.321, 9.27, 5.416], [4.241, 0.983, 12.309], [9.541, 9.507, 8.257], [1.436, 0.542, 10.685], [3.066, 2.214, 6.116], [2.602, 6.05, 10.752], [0.346, 6.641, 5.958], [4.886, 4.094, 20.379], [9.905, 6.61, 19.003], [8.549, 0.348, 18.785], [3.078, 0.449, 22.884], [6.57, 10.187, 20.688], [8.328, 9.54, 22.406], [6.603, 6.476, 18.608], [6.576, 7.136, 24.419], [4.711, 9.551, 20.196], [4.853, 5.244, 18.689], [10.434, 8.48, 14.56], [10.321, 1.53, 18.738], [10.077, 5.696, 22.896], [3.074, 4.322, 24.369], [8.331, 3.032, 23.992], [3.048, 5.45, 20.773], [4.829, 8.283, 23.99], [10.398, 4.711, 15.976], [1.329, 6.812, 22.603], [4.826, 1.567, 22.599], [4.828, 6.815, 22.601], [3.076, 9.573, 24.352], [2.858, 8.3, 20.063], [8.446, 9.51, 20.244], [6.195, 2.742, 20.183], [8.354, 1.503, 15.097], [9.23, 2.521, 17.431], [5.127, 7.886, 19.111], [10.076, 7.135, 24.418], [3.078, 5.696, 22.896], [2.174, 9.431, 16.141], [8.94, 3.52, 15.656], [3.096, 0.303, 20.759], [10.125, 0.239, 20.757], [6.577, 5.699, 22.893], [7.81, 0.708, 16.862], [10.082, 1.882, 24.412], [10.25, 2.822, 20.25], [8.328, 8.286, 23.99], [8.355, 5.38, 18.49], [8.333, 4.291, 22.413], [1.332, 1.566, 22.594], [1.323, 9.538, 22.405], [4.366, 0.021, 18.495], [6.58, 9.578, 24.362], [10.137, 5.468, 20.699], [4.833, 9.539, 22.406], [10.082, 4.324, 24.37], [1.335, 9.544, 20.354], [3.078, 1.879, 24.419], [6.508, 5.483, 20.706], [1.348, 5.605, 18.776], [4.823, 4.288, 22.413], [4.827, 3.032, 23.994], [3.114, 6.874, 17.138], [6.578, 4.325, 24.364], [1.342, 4.137, 20.216], [3.072, 1.571, 18.82], [3.306, 6.624, 19.015], [5.287, 1.958, 15.005], [8.326, 6.815, 22.601], [10.08, 0.447, 22.886], [6.578, 1.885, 24.415], [1.328, 8.282, 23.99], [6.578, 0.45, 22.887], [3.08, 7.132, 24.422], [10.077, 9.576, 24.361], [8.329, 1.566, 22.599], [1.448, 2.865, 18.354], [2.072, 2.935, 15.015], [1.33, 3.031, 23.992], [1.328, 4.287, 22.41], [7.92, 1.228, 12.936], [5.396, 3.113, 16.243], [6.609, 9.82, 16.472], [8.16, 3.771, 20.157], [6.02, 6.11, 14.724], [0.468, 9.01, 16.16], [2.073, 4.544, 16.512], [2.617, 7.426, 13.026], [6.237, 6.974, 16.757], [4.616, 8.12, 14.562], [6.578, 2.247, 17.383], [9.604, 8.07, 12.378], [3.586, 2.371, 12.865], [9.907, 0.03, 12.344], [8.446, 6.167, 13.301], [3.145, 2.952, 20.266], [4.825, 8.268, 12.013], [2.15, 4.678, 13.055], [10.328, 8.262, 20.109], [9.978, -0.081, 16.662], [4.612, 8.82, 16.722], [8.029, 7.82, 19.245], [1.442, 0.257, 18.712]]}, "notes_on_the_results": {"known_limit": "Where our DFT code holds a lanthanide's 4f shell in the core, it uses pslibrary's PAW files with an added f projector. That projector was set by agreement with VASP, so a repeat in VASP isn't wholly independent. "}, "run_times": ["melt and quench of 2 cells with the learned potential PET-MAD, 64 runs (167 atoms): 3,200 to 5,192 s each on 4 vCPUs (AMD EPYC, Intel Xeon).", "r²SCAN relaxation in our DFT code, 128 runs (167 atoms): 168 to 844 s each on 16 vCPUs (AMD EPYC, Intel Xeon).", "HSE06 single point in our DFT code, 4 runs (167 atoms): 476 to 1,114 s each on 16 vCPUs (AMD EPYC, Intel Xeon)."]}